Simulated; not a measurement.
{"formula": "ScNiRuSn", "space_group": "F-43m", "property": "plasma frequency and Fermi velocity", "method": {"name": "r²SCAN", "program": "The DFT code and BoltzTraP2 26.3.1", "known_error": "In our tests on 28 metals, its plasma frequencies missed the measured ones by 13% in the median and were mostly too high, most of all in the magnets Fe and FeSn, at 1.7 and 2.6 times the measured."}, "notes": ["BoltzTraP2 interpolated the bands from 120 irreducible k-points. The sums over the Fermi surface are at 300 K, without spin–orbit coupling. The plasma frequency is Drude's, unscreened. All electrons are taken to have one mean free path λ, which isn't calculated. Correlations that make electrons heavier are left out.", "These are the figures of the magnetic order that is given, and can change much with that order.", "The remaining notes are on the crystal's structure and ground state.", "r²SCAN can give a metal moments that are too large, or that the real one lacks, and can choose the wrong order."], "structure": {"cell": {"a": 6.323}, "sites": [["Sc", "4a", 0, 0, 0], ["Ni", "4c", 0.25, 0.25, 0.25], ["Ru", "4d", 0.75, 0.75, 0.75], ["Sn", "4b", 0.5, 0.5, 0.5]], "relaxed_in": "r²SCAN", "starting_structure": "a calculated one from the Open Quantum Materials Database"}, "values": {"plasma_frequency_eV": 3.73, "rms_fermi_velocity_1e5_m_per_s": 4.83, "resistivity_times_mean_free_path_1e-16_ohm_m2": 18.3, "spin_polarisation_of_current_percent": 91}, "ground_state": {"method": "r²SCAN", "program": "dft", "energy_above_hull_meV_per_atom": 47, "magnetic_order": "ferromagnetic"}, "notes_on_the_results": {"notes": ["The mean plasma frequency is 3.65 eV for the majority spin and 0.80 eV for the minority spin, which add in squares. In these sums the two spins have 0.31 and 0.05 states per eV and atom, with root-mean-square velocities of 5.11 and 2.71 × 10⁵ m/s. With one relaxation time, the current's spin polarisation is 91%, in favour of the majority spin."]}, "run_times": {"this_property": ["r²SCAN single point with band energies, 2 runs (4 atoms, 15×15×15 k-mesh, spin-polarised): 28 s (bands at 56 k-points) and 32 s (bands at 120 k-points) on 4 vCPUs (AMD EPYC).", "r²SCAN single point with band energies (4 atoms, 15×15×15 k-mesh, bands at 320 k-points, spin-polarised): 14 s on 16 vCPUs (AMD EPYC).", "BoltzTraP2, band interpolation and Boltzmann transport, 2 runs (4 atoms, 8 bands): 7 s (56 irreducible k-points) and 11 s (120 irreducible k-points) on 4 vCPUs (AMD EPYC).", "Together these used 8.9 vCPU-minutes."]}}